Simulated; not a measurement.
{"material": "amorphous Ca₀.₇Zr₀.₃O₁.₃ on 4H-SiC", "family": "amorphous insulators on GaN and silicon carbide", "design": {"channel": "4H-SiC", "host": "Ca", "guest": "Zr", "share": 0.3, "nitrogen": 0}, "what": "one periodic stack of amorphous Ca₀.₇Zr₀.₃O₁.₃ and 4H-SiC(0001), with two interfaces", "formula": "Ca30Zr13C120H24O68Si120", "method": "Quenched from the melt with the learned potential PET-MAD, and partly relaxed in r²SCAN with the channel's inner planes held. The barriers use this stack's line-up, HSE06 edges for the channel, and dielectric-dependent PBE0 edges for the vibrating glass. The channel is two mirrored halves, whose backs are capped with hydrogen and face each other across a gap.", "check_against_measurements": {"summary": "Barriers for holes were compared with 18 photoemission values from three groups, mostly of simple oxides on GaN. A change of insulator within one group's values was 0.63 eV off, against 1.03 eV for predicting no change, but among the metal oxides alone it was hardly better than predicting no change. Barriers for electrons failed the same check (1.6 eV off, no better than no change), and oxynitrides, the interface's own dipole and the other properties are unchecked.", "properties": {"barrier for holes": {"bar": "missed, with an error in a change of 0.63 eV, where 0.5 was allowed and predicting no change gives 1.03", "least_change_taken_as_resolved": "0.65 eV"}}, "failed": {"barrier for electrons": "an error in a change of 1.63 eV, against a bar of 0.50 and 1.60 for predicting no change"}}, "known_limit": "Against 12 measured cases on GaN and SiC, ten of this method's conduction edges were within about 0.8 eV, as often high as low. MgO's was about 3 eV too low, and that of an oxide of Al and Ti 1.5 eV too high. So a change in the barrier for electrons between insulators was no better than predicting none.", "caveats": ["By our own rule, a cell is partly crystallised if its cations' strongest Bragg peak is over half a perfect crystal's. Glassy ones have 0.15 to 0.4 of it, and some lie between.", "The hybrid's gaps of these glasses can miss those of real films by about 2 eV either way. Silica's is 9.9 eV against a measured 8.9 (Afanas'ev and Stesmans, 2000), and MgO's barriers on GaN are 2.3 eV for holes and 0.1 for electrons, against a measured 1.2 and 2.8 (Supardan and colleagues, 2019)."], "quench_ps": 13.8, "partly_crystallised": false, "strongest_bragg_peak_of_the_cations": 0.241, "barriers_ev": {"electrons": -0.389, "holes": 2.832}, "r2scan_gap_at_one_k_point_ev": 1.202, "largest_force_left_ev_angstrom": 0.11, "structure_from_learned_potential": {"lattice_angstrom": [[9.228, 5.328, 0.0], [-9.228, 5.328, 0.0], [0.0, 0.0, 49.373]], "sites_fractional": [["Si", 0.0007, 0.5035, 0.5559], ["Si", 0.165, 0.8318, 0.5557], ["Si", 0.0039, 0.0053, 0.5546], ["Si", 0.1673, 0.3369, 0.5557], ["Si", 0.3303, 0.6675, 0.5548], ["Si", 0.3345, 0.1694, 0.5539], ["Si", 0.5025, 0.5068, 0.5557], ["Si", 0.6721, 0.8379, 0.5555], ["Si", 0.4935, 0.9989, 0.557], ["Si", 0.6654, 0.334, 0.5569], ["Si", 0.8333, 0.6701, 0.5542], ["Si", 0.833, 0.1694, 0.5564], ["C", 0.1656, 0.6681, 0.542], ["C", 0.3306, 0.9993, 0.5424], ["C", 0.1679, 0.1707, 0.5421], ["C", 0.3338, 0.5025, 0.5425], ["C", 0.5015, 0.8353, 0.5438], ["C", 0.5019, 0.338, 0.5429], ["C", 0.6679, 0.6708, 0.542], ["C", 0.8358, 0.0041, 0.5426], ["C", 0.6636, 0.1658, 0.5437], ["C", 0.8326, 0.5012, 0.5431], ["C", 0.0015, 0.8363, 0.5425], ["C", 0.9996, 0.3359, 0.5431], ["Si", 0.1662, 0.6668, 0.504], ["Si", 0.3329, 0.9995, 0.5042], ["Si", 0.1666, 0.1674, 0.504], ["Si", 0.3332, 0.5002, 0.5043], ["Si", 0.5005, 0.834, 0.5047], ["Si", 0.5007, 0.3344, 0.5044], ["Si", 0.6666, 0.6673, 0.504], ["Si", 0.8336, 0.0008, 0.5042], ["Si", 0.6658, 0.1664, 0.5049], ["Si", 0.833, 0.4997, 0.5045], ["Si", 0.0006, 0.8339, 0.5041], ["Si", 0.9998, 0.3338, 0.5046], ["C", 0.1667, 0.5, 0.4914], ["C", 0.3333, 0.8333, 0.4914], ["C", 0.1667, 1.0, 0.4914], ["C", 0.3333, 0.3333, 0.4914], ["C", 0.5, 0.6667, 0.4914], ["C", 0.5, 0.1667, 0.4914], ["C", 0.6667, 0.5, 0.4914], ["C", 0.8333, 0.8333, 0.4914], ["C", 0.6667, 1.0, 0.4914], ["C", 0.8333, 0.3333, 0.4914], ["C", 0.0, 0.6667, 0.4914], ["C", 0.0, 0.1667, 0.4914], ["Si", 0.1667, 0.5, 0.453], ["Si", 0.3333, 0.8333, 0.453], ["Si", 0.1667, 1.0, 0.453], ["Si", 0.3333, 0.3333, 0.453], ["Si", 0.5, 0.6667, 0.453], ["Si", 0.5, 0.1667, 0.453], ["Si", 0.6667, 0.5, 0.453], ["Si", 0.8333, 0.8333, 0.453], ["Si", 0.6667, 1.0, 0.453], ["Si", 0.8333, 0.3333, 0.453], ["Si", 0.0, 0.6667, 0.453], ["Si", 0.0, 0.1667, 0.453], ["C", 0.1667, 0.6667, 0.4403], ["C", 0.3333, 0.0, 0.4403], ["C", 0.1667, 0.1667, 0.4403], ["C", 0.3333, 0.5, 0.4403], ["C", 0.5, 0.8333, 0.4403], ["C", 0.5, 0.3333, 0.4403], ["C", 0.6667, 0.6667, 0.4403], ["C", 0.8333, 0.0, 0.4403], ["C", 0.6667, 0.1667, 0.4403], ["C", 0.8333, 0.5, 0.4403], ["C", 0.0, 0.8333, 0.4403], ["C", 0.0, 0.3333, 0.4403], ["Si", 0.1667, 0.6667, 0.402], ["Si", 0.3333, 0.0, 0.402], ["Si", 0.1667, 0.1667, 0.402], ["Si", 0.3333, 0.5, 0.402], ["Si", 0.5, 0.8333, 0.402], ["Si", 0.5, 0.3333, 0.402], ["Si", 0.6667, 0.6667, 0.402], ["Si", 0.8333, 0.0, 0.402], ["Si", 0.6667, 0.1667, 0.402], ["Si", 0.8333, 0.5, 0.402], ["Si", 0.0, 0.8333, 0.402], ["Si", 0.0, 0.3333, 0.402], ["C", 1.0, 0.5, 0.3894], ["C", 0.1667, 0.8333, 0.3894], ["C", 0.0, 0.0, 0.3894], ["C", 0.1667, 0.3333, 0.3894], ["C", 0.3333, 0.6667, 0.3894], ["C", 0.3333, 0.1667, 0.3894], ["C", 0.5, 0.5, 0.3894], ["C", 0.6667, 0.8333, 0.3894], ["C", 0.5, 1.0, 0.3894], ["C", 0.6667, 0.3333, 0.3894], ["C", 0.8333, 0.6667, 0.3894], ["C", 0.8333, 0.1667, 0.3894], ["Si", 1.0, 0.5, 0.3511], ["Si", 0.1667, 0.8333, 0.3511], ["Si", 0.0, 0.0, 0.3511], ["Si", 0.1667, 0.3333, 0.3511], ["Si", 0.3333, 0.6667, 0.3511], ["Si", 0.3333, 0.1667, 0.3511], ["Si", 0.5, 0.5, 0.3511], ["Si", 0.6667, 0.8333, 0.3511], ["Si", 0.5, 1.0, 0.3511], ["Si", 0.6667, 0.3333, 0.3511], ["Si", 0.8333, 0.6667, 0.3511], ["Si", 0.8333, 0.1667, 0.3511], ["C", 0.1667, 0.6667, 0.3383], ["C", 0.3333, 0.0, 0.3383], ["C", 0.1667, 0.1667, 0.3383], ["C", 0.3333, 0.5, 0.3383], ["C", 0.5, 0.8333, 0.3383], ["C", 0.5, 0.3333, 0.3383], ["C", 0.6667, 0.6667, 0.3383], ["C", 0.8333, 0.0, 0.3383], ["C", 0.6667, 0.1667, 0.3383], ["C", 0.8333, 0.5, 0.3383], ["C", 0.0, 0.8333, 0.3383], ["C", 0.0, 0.3333, 0.3383], ["H", 0.1667, 0.6667, 0.3166], ["H", 0.3333, 0.0, 0.3166], ["H", 0.1667, 0.1667, 0.3166], ["H", 0.3333, 0.5, 0.3166], ["H", 0.5, 0.8333, 0.3166], ["H", 0.5, 0.3333, 0.3166], ["H", 0.6667, 0.6667, 0.3166], ["H", 0.8333, 0.0, 0.3166], ["H", 0.6667, 0.1667, 0.3166], ["H", 0.8333, 0.5, 0.3166], ["H", 0.0, 0.8333, 0.3166], ["H", 0.0, 0.3333, 0.3166], ["Si", 0.9997, 0.4986, 0.0082], ["Si", 0.1653, 0.8256, 0.999], ["Si", 0.0034, 0.0011, 0.9999], ["Si", 0.1716, 0.3399, 0.0004], ["Si", 0.3386, 0.6672, 0.0004], ["Si", 0.3355, 0.1649, 0.9996], ["Si", 0.5006, 0.5002, 0.999], ["Si", 0.668, 0.8332, 0.9987], ["Si", 0.5014, 0.9997, 0.997], ["Si", 0.6659, 0.3306, 0.9979], ["Si", 0.8355, 0.6725, 0.998], ["Si", 0.8357, 0.166, 0.0], ["C", 0.1687, 0.6639, 0.0137], ["C", 0.3326, 0.9954, 0.0118], ["C", 0.1686, 0.1694, 0.0123], ["C", 0.3365, 0.5013, 0.0135], ["C", 0.503, 0.8353, 0.0122], ["C", 0.5024, 0.3335, 0.0122], ["C", 0.6682, 0.6669, 0.0122], ["C", 0.8354, 0.9995, 0.0125], ["C", 0.6685, 0.1669, 0.0118], ["C", 0.8328, 0.5017, 0.0114], ["C", 0.0025, 0.8339, 0.0123], ["C", 0.001, 0.3322, 0.0139], ["Si", 0.168, 0.6674, 0.052], ["Si", 0.3334, 0.9993, 0.0501], ["Si", 0.1674, 0.1671, 0.0506], ["Si", 0.3346, 0.5002, 0.0511], ["Si", 0.5012, 0.8342, 0.0504], ["Si", 0.5003, 0.333, 0.0504], ["Si", 0.6669, 0.6671, 0.0504], ["Si", 0.833, 0.9992, 0.0507], ["Si", 0.6659, 0.1659, 0.0502], ["Si", 0.8317, 0.5003, 0.0512], ["Si", 0.0004, 0.8341, 0.0505], ["Si", 0.0002, 0.3323, 0.0521], ["C", 0.1667, 0.5, 0.0636], ["C", 0.3333, 0.8333, 0.0636], ["C", 0.1667, 1.0, 0.0636], ["C", 0.3333, 0.3333, 0.0636], ["C", 0.5, 0.6667, 0.0636], ["C", 0.5, 0.1667, 0.0636], ["C", 0.6667, 0.5, 0.0636], ["C", 0.8333, 0.8333, 0.0636], ["C", 0.6667, 1.0, 0.0636], ["C", 0.8333, 0.3333, 0.0636], ["C", 0.0, 0.6667, 0.0636], ["C", 0.0, 0.1667, 0.0636], ["Si", 0.1667, 0.5, 0.102], ["Si", 0.3333, 0.8333, 0.102], ["Si", 0.1667, 1.0, 0.102], ["Si", 0.3333, 0.3333, 0.102], ["Si", 0.5, 0.6667, 0.102], ["Si", 0.5, 0.1667, 0.102], ["Si", 0.6667, 0.5, 0.102], ["Si", 0.8333, 0.8333, 0.102], ["Si", 0.6667, 1.0, 0.102], ["Si", 0.8333, 0.3333, 0.102], ["Si", 0.0, 0.6667, 0.102], ["Si", 0.0, 0.1667, 0.102], ["C", 0.1667, 0.6667, 0.1148], ["C", 0.3333, 0.0, 0.1148], ["C", 0.1667, 0.1667, 0.1148], ["C", 0.3333, 0.5, 0.1148], ["C", 0.5, 0.8333, 0.1148], ["C", 0.5, 0.3333, 0.1148], ["C", 0.6667, 0.6667, 0.1148], ["C", 0.8333, 0.0, 0.1148], ["C", 0.6667, 0.1667, 0.1148], ["C", 0.8333, 0.5, 0.1148], ["C", 0.0, 0.8333, 0.1148], ["C", 0.0, 0.3333, 0.1148], ["Si", 0.1667, 0.6667, 0.153], ["Si", 0.3333, 0.0, 0.153], ["Si", 0.1667, 0.1667, 0.153], ["Si", 0.3333, 0.5, 0.153], ["Si", 0.5, 0.8333, 0.153], ["Si", 0.5, 0.3333, 0.153], ["Si", 0.6667, 0.6667, 0.153], ["Si", 0.8333, 0.0, 0.153], ["Si", 0.6667, 0.1667, 0.153], ["Si", 0.8333, 0.5, 0.153], ["Si", 0.0, 0.8333, 0.153], ["Si", 0.0, 0.3333, 0.153], ["C", 1.0, 0.5, 0.1656], ["C", 0.1667, 0.8333, 0.1656], ["C", 0.0, 0.0, 0.1656], ["C", 0.1667, 0.3333, 0.1656], ["C", 0.3333, 0.6667, 0.1656], ["C", 0.3333, 0.1667, 0.1656], ["C", 0.5, 0.5, 0.1656], ["C", 0.6667, 0.8333, 0.1656], ["C", 0.5, 1.0, 0.1656], ["C", 0.6667, 0.3333, 0.1656], ["C", 0.8333, 0.6667, 0.1656], ["C", 0.8333, 0.1667, 0.1656], ["Si", 1.0, 0.5, 0.204], ["Si", 0.1667, 0.8333, 0.204], ["Si", 0.0, 0.0, 0.204], ["Si", 0.1667, 0.3333, 0.204], ["Si", 0.3333, 0.6667, 0.204], ["Si", 0.3333, 0.1667, 0.204], ["Si", 0.5, 0.5, 0.204], ["Si", 0.6667, 0.8333, 0.204], ["Si", 0.5, 1.0, 0.204], ["Si", 0.6667, 0.3333, 0.204], ["Si", 0.8333, 0.6667, 0.204], ["Si", 0.8333, 0.1667, 0.204], ["C", 0.1667, 0.6667, 0.2168], ["C", 0.3333, 0.0, 0.2168], ["C", 0.1667, 0.1667, 0.2168], ["C", 0.3333, 0.5, 0.2168], ["C", 0.5, 0.8333, 0.2168], ["C", 0.5, 0.3333, 0.2168], ["C", 0.6667, 0.6667, 0.2168], ["C", 0.8333, 0.0, 0.2168], ["C", 0.6667, 0.1667, 0.2168], ["C", 0.8333, 0.5, 0.2168], ["C", 0.0, 0.8333, 0.2168], ["C", 0.0, 0.3333, 0.2168], ["H", 0.1667, 0.6667, 0.2384], ["H", 0.3333, 0.0, 0.2384], ["H", 0.1667, 0.1667, 0.2384], ["H", 0.3333, 0.5, 0.2384], ["H", 0.5, 0.8333, 0.2384], ["H", 0.5, 0.3333, 0.2384], ["H", 0.6667, 0.6667, 0.2384], ["H", 0.8333, 0.0, 0.2384], ["H", 0.6667, 0.1667, 0.2384], ["H", 0.8333, 0.5, 0.2384], ["H", 0.0, 0.8333, 0.2384], ["H", 0.0, 0.3333, 0.2384], ["O", 0.9879, 0.8308, 0.9127], ["Ca", 0.1013, 0.0556, 0.8843], ["O", 0.8342, 0.1681, 0.5894], ["O", 0.4679, 0.8744, 0.8195], ["Zr", 0.2296, 0.178, 0.7208], ["O", 0.416, 0.1588, 0.7018], ["O", 0.3354, 0.1614, 0.9671], ["O", 0.1908, 0.1075, 0.6346], ["O", 0.6058, 0.9941, 0.7114], ["O", 0.182, 0.8168, 0.8185], ["O", 0.9854, 0.4376, 0.8603], ["Ca", 0.6205, 0.5208, 0.7039], ["O", 0.8884, 0.6238, 0.7148], ["O", 0.3629, 0.2088, 0.7579], ["Zr", 0.8941, 0.5755, 0.7565], ["Ca", 0.8105, 0.594, 0.902], ["O", 0.8349, 0.6838, 0.5875], ["O", 0.3001, 0.0643, 0.865], ["O", 0.5071, 0.5232, 0.5887], ["Ca", 0.4559, 0.9992, 0.6731], ["O", 0.0837, 0.5829, 0.7555], ["O", 0.7775, 0.5175, 0.858], ["O", 0.6977, 0.1171, 0.6603], ["Ca", 0.663, 0.0153, 0.7966], ["O", 0.8946, 0.7476, 0.643], ["O", 0.3334, 0.1676, 0.5869], ["Ca", 0.0011, 0.2011, 0.6181], ["Ca", 0.5174, 0.784, 0.7356], ["Zr", 0.0337, 0.1898, 0.9404], ["O", 0.1587, 0.3547, 0.9678], ["Ca", 0.8774, 0.8369, 0.7277], ["O", 0.1852, 0.2276, 0.6855], ["Ca", 0.3654, 0.286, 0.8394], ["Ca", 0.19, 0.7805, 0.7256], ["O", 0.284, 0.5631, 0.6398], ["Ca", 0.1368, 0.5696, 0.9451], ["O", 0.1523, 0.7899, 0.9669], ["O", 0.0932, 0.2208, 0.744], ["Zr", 0.7134, 0.9611, 0.6772], ["Ca", 0.5143, 0.1134, 0.738], ["O", 0.3318, 0.6644, 0.968], ["Ca", 0.6213, 0.3045, 0.7982], ["O", 0.6693, 0.3342, 0.965], ["Ca", 0.478, 0.6621, 0.9371], ["Zr", 0.3682, 0.9809, 0.8352], ["O", 0.2266, 0.8262, 0.6435], ["Ca", 0.2086, 0.9783, 0.7785], ["O", 0.4699, 0.9916, 0.5901], ["O", 0.7221, 0.8876, 0.7665], ["O", 0.6901, 0.8406, 0.5894], ["Ca", 0.3475, 0.3481, 0.6125], ["O", 0.1698, 0.3351, 0.5888], ["O", 0.0066, 0.0064, 0.5885], ["O", 0.854, 0.9838, 0.642], ["Zr", 0.8286, 0.8335, 0.9377], ["Ca", 0.7186, 0.6882, 0.7887], ["Ca", 0.382, 0.2526, 0.6651], ["O", 0.1932, 0.2959, 0.8652], ["O", 0.3762, 0.5787, 0.7664], ["Ca", 0.1921, 0.4621, 0.7336], ["O", 0.7039, 0.1939, 0.7679], ["O", 0.8605, 0.1783, 0.9675], ["O", 0.2715, 0.5857, 0.906], ["Zr", 0.1329, 0.4199, 0.8847], ["O", 0.522, 0.8111, 0.6563], ["O", 0.2989, 0.6612, 0.7048], ["Ca", 0.0374, 0.0058, 0.6701], ["O", 0.8801, 0.0095, 0.7021], ["Zr", 0.1672, 0.6405, 0.6187], ["O", 0.6553, 0.5333, 0.7526], ["Ca", 0.821, 0.5164, 0.615], ["O", 0.0074, 0.3399, 0.9172], ["O", 0.9588, 0.778, 0.7665], ["O", 0.3494, 0.893, 0.7578], ["Zr", 0.412, 0.6193, 0.6748], ["Ca", 0.4961, 0.6994, 0.6136], ["Zr", 0.7606, 0.3316, 0.8661], ["O", 0.6119, 0.7247, 0.7002], ["O", 0.674, 0.8316, 0.9656], ["Ca", 0.9769, 0.6114, 0.8303], ["O", 0.1939, 0.1808, 0.9214], ["Ca", 0.0124, 0.6838, 0.6708], ["O", 0.163, 0.8242, 0.5895], ["Zr", 0.4403, 0.4274, 0.7634], ["O", 0.375, 0.1228, 0.8099], ["O", 0.4562, 0.1304, 0.6384], ["Zr", 0.2861, 0.0077, 0.6152], ["Ca", 0.6514, 0.1473, 0.6159], ["O", 0.4906, 0.5001, 0.9663], ["O", 0.6942, 0.3227, 0.9034], ["O", 0.6677, 0.3339, 0.5899], ["Ca", 0.1903, 0.9723, 0.9411], ["O", 0.6299, 0.1873, 0.8389], ["O", 0.4917, 0.4919, 0.6612], ["Ca", 0.4865, 0.3341, 0.9406], ["O", 0.387, 0.42, 0.7222], ["O", 0.8726, 0.0254, 0.9192], ["Ca", 0.6951, 0.1686, 0.9395], ["O", 0.3176, 0.6673, 0.5879], ["Zr", 0.8617, 0.8521, 0.6125], ["Ca", 0.8386, 0.1132, 0.7393], ["O", 0.841, 0.6872, 0.9654], ["O", 0.1176, 0.9499, 0.7143], ["O", 0.0065, 0.0042, 0.9661], ["O", 0.9948, 0.5276, 0.6423], ["O", 0.6711, 0.6687, 0.917], ["O", 0.8284, 0.5246, 0.7958], ["Ca", 0.2979, 0.719, 0.7888], ["O", 0.5115, 0.0083, 0.9646], ["O", 0.007, 0.5173, 0.5891], ["O", 0.5052, 0.4455, 0.8033]]}, "structure_after_r2scan": {"lattice_angstrom": [[9.228, 5.328, 0.0], [-9.228, 5.328, 0.0], [0.0, 0.0, 49.373]], "sites_fractional": [["Si", 0.0005, 0.5025, 0.5553], ["Si", 0.1643, 0.8311, 0.5552], ["Si", 0.0021, 0.0032, 0.5541], ["Si", 0.1663, 0.335, 0.5555], ["Si", 0.3294, 0.6662, 0.5544], ["Si", 0.3332, 0.1675, 0.554], ["Si", 0.5013, 0.5054, 0.5555], ["Si", 0.6716, 0.8362, 0.5551], ["Si", 0.4932, 0.9978, 0.5567], ["Si", 0.6644, 0.3325, 0.5566], ["Si", 0.8323, 0.6684, 0.5537], ["Si", 0.8323, 0.1681, 0.5562], ["C", 0.1653, 0.6674, 0.5418], ["C", 0.3303, 0.9987, 0.5423], ["C", 0.167, 0.169, 0.5421], ["C", 0.3326, 0.5011, 0.5425], ["C", 0.501, 0.8341, 0.5438], ["C", 0.5005, 0.3364, 0.543], ["C", 0.6668, 0.669, 0.5418], ["C", 0.8348, 0.003, 0.5425], ["C", 0.6633, 0.1649, 0.5436], ["C", 0.8319, 0.4999, 0.5429], ["C", 0.0004, 0.8349, 0.5422], ["C", 0.9991, 0.3347, 0.543], ["Si", 0.1662, 0.6666, 0.5039], ["Si", 0.3329, 0.9995, 0.5042], ["Si", 0.1665, 0.1671, 0.504], ["Si", 0.333, 0.4999, 0.5043], ["Si", 0.5005, 0.8337, 0.5046], ["Si", 0.5004, 0.3341, 0.5045], ["Si", 0.6663, 0.6669, 0.5039], ["Si", 0.8334, 0.0005, 0.5042], ["Si", 0.6657, 0.1661, 0.5049], ["Si", 0.8328, 0.4994, 0.5044], ["Si", 0.0004, 0.8337, 0.504], ["Si", 0.9998, 0.3336, 0.5045], ["C", 0.1667, 0.5, 0.4914], ["C", 0.3333, 0.8333, 0.4914], ["C", 0.1667, 1.0, 0.4914], ["C", 0.3333, 0.3333, 0.4914], ["C", 0.5, 0.6667, 0.4914], ["C", 0.5, 0.1667, 0.4914], ["C", 0.6667, 0.5, 0.4914], ["C", 0.8333, 0.8333, 0.4914], ["C", 0.6667, 1.0, 0.4914], ["C", 0.8333, 0.3333, 0.4914], ["C", 0.0, 0.6667, 0.4914], ["C", 0.0, 0.1667, 0.4914], ["Si", 0.1667, 0.5, 0.453], ["Si", 0.3333, 0.8333, 0.453], ["Si", 0.1667, 1.0, 0.453], ["Si", 0.3333, 0.3333, 0.453], ["Si", 0.5, 0.6667, 0.453], ["Si", 0.5, 0.1667, 0.453], ["Si", 0.6667, 0.5, 0.453], ["Si", 0.8333, 0.8333, 0.453], ["Si", 0.6667, 1.0, 0.453], ["Si", 0.8333, 0.3333, 0.453], ["Si", 0.0, 0.6667, 0.453], ["Si", 0.0, 0.1667, 0.453], ["C", 0.1667, 0.6667, 0.4403], ["C", 0.3333, 0.0, 0.4403], ["C", 0.1667, 0.1667, 0.4403], ["C", 0.3333, 0.5, 0.4403], ["C", 0.5, 0.8333, 0.4403], ["C", 0.5, 0.3333, 0.4403], ["C", 0.6667, 0.6667, 0.4403], ["C", 0.8333, 0.0, 0.4403], ["C", 0.6667, 0.1667, 0.4403], ["C", 0.8333, 0.5, 0.4403], ["C", 0.0, 0.8333, 0.4403], ["C", 0.0, 0.3333, 0.4403], ["Si", 0.1667, 0.6667, 0.402], ["Si", 0.3333, 0.0, 0.402], ["Si", 0.1667, 0.1667, 0.402], ["Si", 0.3333, 0.5, 0.402], ["Si", 0.5, 0.8333, 0.402], ["Si", 0.5, 0.3333, 0.402], ["Si", 0.6667, 0.6667, 0.402], ["Si", 0.8333, 0.0, 0.402], ["Si", 0.6667, 0.1667, 0.402], ["Si", 0.8333, 0.5, 0.402], ["Si", 0.0, 0.8333, 0.402], ["Si", 0.0, 0.3333, 0.402], ["C", 1.0, 0.5, 0.3894], ["C", 0.1667, 0.8333, 0.3894], ["C", 0.0, 0.0, 0.3894], ["C", 0.1667, 0.3333, 0.3894], ["C", 0.3333, 0.6667, 0.3894], ["C", 0.3333, 0.1667, 0.3894], ["C", 0.5, 0.5, 0.3894], ["C", 0.6667, 0.8333, 0.3894], ["C", 0.5, 1.0, 0.3894], ["C", 0.6667, 0.3333, 0.3894], ["C", 0.8333, 0.6667, 0.3894], ["C", 0.8333, 0.1667, 0.3894], ["Si", 1.0, 0.5, 0.3511], ["Si", 0.1667, 0.8333, 0.3511], ["Si", 0.0, 0.0, 0.3511], ["Si", 0.1667, 0.3333, 0.3511], ["Si", 0.3333, 0.6667, 0.3511], ["Si", 0.3333, 0.1667, 0.3511], ["Si", 0.5, 0.5, 0.3511], ["Si", 0.6667, 0.8333, 0.3511], ["Si", 0.5, 1.0, 0.3511], ["Si", 0.6667, 0.3333, 0.3511], ["Si", 0.8333, 0.6667, 0.3511], ["Si", 0.8333, 0.1667, 0.3511], ["C", 0.1667, 0.6667, 0.3383], ["C", 0.3333, 0.0, 0.3383], ["C", 0.1667, 0.1667, 0.3383], ["C", 0.3333, 0.5, 0.3383], ["C", 0.5, 0.8333, 0.3383], ["C", 0.5, 0.3333, 0.3383], ["C", 0.6667, 0.6667, 0.3383], ["C", 0.8333, 0.0, 0.3383], ["C", 0.6667, 0.1667, 0.3383], ["C", 0.8333, 0.5, 0.3383], ["C", 0.0, 0.8333, 0.3383], ["C", 0.0, 0.3333, 0.3383], ["H", 0.1667, 0.6667, 0.3166], ["H", 0.3333, 0.0, 0.3166], ["H", 0.1667, 0.1667, 0.3166], ["H", 0.3333, 0.5, 0.3166], ["H", 0.5, 0.8333, 0.3166], ["H", 0.5, 0.3333, 0.3166], ["H", 0.6667, 0.6667, 0.3166], ["H", 0.8333, 0.0, 0.3166], ["H", 0.6667, 0.1667, 0.3166], ["H", 0.8333, 0.5, 0.3166], ["H", 0.0, 0.8333, 0.3166], ["H", 0.0, 0.3333, 0.3166], ["Si", 0.9988, 0.4984, 0.0087], ["Si", 0.1641, 0.8245, 0.999], ["Si", 0.0025, 0.0002, 0.0], ["Si", 0.1705, 0.3395, 0.0003], ["Si", 0.338, 0.6666, 0.0003], ["Si", 0.3346, 0.1646, 0.9994], ["Si", 0.4996, 0.4994, 0.9991], ["Si", 0.6668, 0.8322, 0.9987], ["Si", 0.4998, 0.9989, 0.997], ["Si", 0.6662, 0.3304, 0.9984], ["Si", 0.8344, 0.6709, 0.9982], ["Si", 0.8348, 0.1649, 0.0002], ["C", 0.1685, 0.6637, 0.0136], ["C", 0.3317, 0.9953, 0.0116], ["C", 0.1679, 0.169, 0.012], ["C", 0.3357, 0.5007, 0.0133], ["C", 0.5022, 0.8348, 0.0119], ["C", 0.5015, 0.3327, 0.012], ["C", 0.6672, 0.6661, 0.012], ["C", 0.8344, 0.9984, 0.0123], ["C", 0.6676, 0.1657, 0.0118], ["C", 0.8321, 0.5012, 0.0115], ["C", 0.0017, 0.8331, 0.0122], ["C", 0.0, 0.3317, 0.0137], ["Si", 0.1679, 0.667, 0.0521], ["Si", 0.3331, 0.9991, 0.0501], ["Si", 0.1673, 0.1671, 0.0505], ["Si", 0.3345, 0.5, 0.051], ["Si", 0.501, 0.8339, 0.0503], ["Si", 0.5, 0.3328, 0.0503], ["Si", 0.6667, 0.667, 0.0503], ["Si", 0.8327, 0.9989, 0.0506], ["Si", 0.6656, 0.1655, 0.0502], ["Si", 0.8319, 0.5002, 0.0514], ["Si", 0.0002, 0.834, 0.0505], ["Si", 0.0, 0.3323, 0.0522], ["C", 0.1667, 0.5, 0.0636], ["C", 0.3333, 0.8333, 0.0636], ["C", 0.1667, 1.0, 0.0636], ["C", 0.3333, 0.3333, 0.0636], ["C", 0.5, 0.6667, 0.0636], ["C", 0.5, 0.1667, 0.0636], ["C", 0.6667, 0.5, 0.0636], ["C", 0.8333, 0.8333, 0.0636], ["C", 0.6667, 1.0, 0.0636], ["C", 0.8333, 0.3333, 0.0636], ["C", 0.0, 0.6667, 0.0636], ["C", 0.0, 0.1667, 0.0636], ["Si", 0.1667, 0.5, 0.102], ["Si", 0.3333, 0.8333, 0.102], ["Si", 0.1667, 1.0, 0.102], ["Si", 0.3333, 0.3333, 0.102], ["Si", 0.5, 0.6667, 0.102], ["Si", 0.5, 0.1667, 0.102], ["Si", 0.6667, 0.5, 0.102], ["Si", 0.8333, 0.8333, 0.102], ["Si", 0.6667, 1.0, 0.102], ["Si", 0.8333, 0.3333, 0.102], ["Si", 0.0, 0.6667, 0.102], ["Si", 0.0, 0.1667, 0.102], ["C", 0.1667, 0.6667, 0.1148], ["C", 0.3333, 0.0, 0.1148], ["C", 0.1667, 0.1667, 0.1148], ["C", 0.3333, 0.5, 0.1148], ["C", 0.5, 0.8333, 0.1148], ["C", 0.5, 0.3333, 0.1148], ["C", 0.6667, 0.6667, 0.1148], ["C", 0.8333, 0.0, 0.1148], ["C", 0.6667, 0.1667, 0.1148], ["C", 0.8333, 0.5, 0.1148], ["C", 0.0, 0.8333, 0.1148], ["C", 0.0, 0.3333, 0.1148], ["Si", 0.1667, 0.6667, 0.153], ["Si", 0.3333, 0.0, 0.153], ["Si", 0.1667, 0.1667, 0.153], ["Si", 0.3333, 0.5, 0.153], ["Si", 0.5, 0.8333, 0.153], ["Si", 0.5, 0.3333, 0.153], ["Si", 0.6667, 0.6667, 0.153], ["Si", 0.8333, 0.0, 0.153], ["Si", 0.6667, 0.1667, 0.153], ["Si", 0.8333, 0.5, 0.153], ["Si", 0.0, 0.8333, 0.153], ["Si", 0.0, 0.3333, 0.153], ["C", 1.0, 0.5, 0.1656], ["C", 0.1667, 0.8333, 0.1656], ["C", 0.0, 0.0, 0.1656], ["C", 0.1667, 0.3333, 0.1656], ["C", 0.3333, 0.6667, 0.1656], ["C", 0.3333, 0.1667, 0.1656], ["C", 0.5, 0.5, 0.1656], ["C", 0.6667, 0.8333, 0.1656], ["C", 0.5, 1.0, 0.1656], ["C", 0.6667, 0.3333, 0.1656], ["C", 0.8333, 0.6667, 0.1656], ["C", 0.8333, 0.1667, 0.1656], ["Si", 1.0, 0.5, 0.204], ["Si", 0.1667, 0.8333, 0.204], ["Si", 0.0, 0.0, 0.204], ["Si", 0.1667, 0.3333, 0.204], ["Si", 0.3333, 0.6667, 0.204], ["Si", 0.3333, 0.1667, 0.204], ["Si", 0.5, 0.5, 0.204], ["Si", 0.6667, 0.8333, 0.204], ["Si", 0.5, 1.0, 0.204], ["Si", 0.6667, 0.3333, 0.204], ["Si", 0.8333, 0.6667, 0.204], ["Si", 0.8333, 0.1667, 0.204], ["C", 0.1667, 0.6667, 0.2168], ["C", 0.3333, 0.0, 0.2168], ["C", 0.1667, 0.1667, 0.2168], ["C", 0.3333, 0.5, 0.2168], ["C", 0.5, 0.8333, 0.2168], ["C", 0.5, 0.3333, 0.2168], ["C", 0.6667, 0.6667, 0.2168], ["C", 0.8333, 0.0, 0.2168], ["C", 0.6667, 0.1667, 0.2168], ["C", 0.8333, 0.5, 0.2168], ["C", 0.0, 0.8333, 0.2168], ["C", 0.0, 0.3333, 0.2168], ["H", 0.1667, 0.6667, 0.2384], ["H", 0.3333, 0.0, 0.2384], ["H", 0.1667, 0.1667, 0.2384], ["H", 0.3333, 0.5, 0.2384], ["H", 0.5, 0.8333, 0.2384], ["H", 0.5, 0.3333, 0.2384], ["H", 0.6667, 0.6667, 0.2384], ["H", 0.8333, 0.0, 0.2384], ["H", 0.6667, 0.1667, 0.2384], ["H", 0.8333, 0.5, 0.2384], ["H", 0.0, 0.8333, 0.2384], ["H", 0.0, 0.3333, 0.2384], ["O", 0.987, 0.8272, 0.9131], ["Ca", 0.0909, 0.0443, 0.8857], ["O", 0.8327, 0.1656, 0.5892], ["O", 0.4649, 0.8695, 0.8192], ["Zr", 0.2204, 0.1623, 0.7214], ["O", 0.4102, 0.1511, 0.7022], ["O", 0.3347, 0.1619, 0.9667], ["O", 0.1833, 0.0955, 0.6344], ["O", 0.5991, 0.9837, 0.7116], ["O", 0.1773, 0.8044, 0.8186], ["O", 0.9767, 0.4246, 0.8608], ["Ca", 0.6064, 0.5052, 0.7044], ["O", 0.8809, 0.609, 0.716], ["O", 0.3521, 0.192, 0.7585], ["Zr", 0.8844, 0.5602, 0.7575], ["Ca", 0.8119, 0.591, 0.9041], ["O", 0.8337, 0.6806, 0.587], ["O", 0.2872, 0.0506, 0.865], ["O", 0.5049, 0.5219, 0.5885], ["Ca", 0.4554, 0.9955, 0.6733], ["O", 0.073, 0.5659, 0.7563], ["O", 0.7777, 0.517, 0.8596], ["O", 0.6948, 0.108, 0.6604], ["Ca", 0.6594, 0.0009, 0.7961], ["O", 0.8955, 0.7405, 0.6425], ["O", 0.3309, 0.1638, 0.5871], ["Ca", 0.9987, 0.191, 0.6172], ["Ca", 0.5066, 0.7706, 0.7355], ["Zr", 0.0297, 0.185, 0.9411], ["O", 0.1558, 0.3539, 0.9675], ["Ca", 0.8686, 0.8216, 0.7289], ["O", 0.1749, 0.2098, 0.6863], ["Ca", 0.3537, 0.2718, 0.8401], ["Ca", 0.1762, 0.7605, 0.7262], ["O", 0.2831, 0.5541, 0.6387], ["Ca", 0.1351, 0.5598, 0.9458], ["O", 0.1504, 0.7877, 0.9668], ["O", 0.0813, 0.2047, 0.744], ["Zr", 0.7069, 0.9495, 0.6766], ["Ca", 0.5033, 0.0976, 0.7384], ["O", 0.3311, 0.6634, 0.9678], ["Ca", 0.6107, 0.2888, 0.7991], ["O", 0.672, 0.3345, 0.9654], ["Ca", 0.4773, 0.6585, 0.9378], ["Zr", 0.3626, 0.9722, 0.836], ["O", 0.2245, 0.8175, 0.6429], ["Ca", 0.2002, 0.9598, 0.7792], ["O", 0.4696, 0.9898, 0.5899], ["O", 0.715, 0.8713, 0.7662], ["O", 0.6909, 0.8384, 0.589], ["Ca", 0.347, 0.3465, 0.6124], ["O", 0.1684, 0.3315, 0.5886], ["O", 0.0032, 0.0033, 0.5881], ["O", 0.8476, 0.9727, 0.6423], ["Zr", 0.8276, 0.8303, 0.9385], ["Ca", 0.7074, 0.6673, 0.7901], ["Ca", 0.3701, 0.2391, 0.6651], ["O", 0.1779, 0.2801, 0.864], ["O", 0.3663, 0.5638, 0.7669], ["Ca", 0.1832, 0.4468, 0.7345], ["O", 0.6927, 0.1785, 0.7683], ["O", 0.8587, 0.176, 0.9675], ["O", 0.2664, 0.5729, 0.906], ["Zr", 0.1253, 0.4065, 0.8851], ["O", 0.5147, 0.8024, 0.6564], ["O", 0.2867, 0.644, 0.7048], ["Ca", 0.0286, 0.9897, 0.67], ["O", 0.8703, 0.9906, 0.7022], ["Zr", 0.1652, 0.6332, 0.6181], ["O", 0.6449, 0.5174, 0.7533], ["Ca", 0.8224, 0.5134, 0.6139], ["O", 0.9976, 0.3308, 0.9172], ["O", 0.951, 0.7635, 0.7675], ["O", 0.341, 0.8751, 0.7577], ["Zr", 0.4032, 0.6092, 0.6744], ["Ca", 0.4953, 0.7008, 0.6129], ["Zr", 0.7524, 0.3277, 0.8675], ["O", 0.5993, 0.7096, 0.7002], ["O", 0.6728, 0.8307, 0.9654], ["Ca", 0.9714, 0.6005, 0.831], ["O", 0.1892, 0.1807, 0.9209], ["Ca", 0.0064, 0.6704, 0.6705], ["O", 0.1618, 0.8233, 0.589], ["Zr", 0.4302, 0.4113, 0.7641], ["O", 0.3638, 0.1095, 0.8103], ["O", 0.4547, 0.1259, 0.6386], ["Zr", 0.2859, 0.0019, 0.6147], ["Ca", 0.6507, 0.1451, 0.6155], ["O", 0.4907, 0.499, 0.9663], ["O", 0.6841, 0.3204, 0.9045], ["O", 0.6663, 0.3312, 0.5897], ["Ca", 0.1914, 0.9711, 0.9417], ["O", 0.6154, 0.1824, 0.8407], ["O", 0.4811, 0.4786, 0.6625], ["Ca", 0.4927, 0.3352, 0.9413], ["O", 0.3756, 0.4035, 0.7233], ["O", 0.874, 0.0199, 0.9186], ["Ca", 0.6916, 0.167, 0.9406], ["O", 0.3165, 0.6662, 0.5876], ["Zr", 0.8613, 0.8465, 0.6118], ["Ca", 0.8289, 0.0967, 0.7387], ["O", 0.8384, 0.6826, 0.9653], ["O", 0.1109, 0.935, 0.7152], ["O", 0.0054, 0.0022, 0.966], ["O", 0.9925, 0.5174, 0.6418], ["O", 0.6716, 0.6696, 0.9168], ["O", 0.8174, 0.5098, 0.797], ["Ca", 0.2921, 0.7062, 0.7898], ["O", 0.5075, 0.0068, 0.9644], ["O", 0.0068, 0.5166, 0.5885], ["O", 0.4952, 0.4296, 0.804]]}, "definitions": "The barrier for holes is the channel's valence edge less the insulator's, and that for electrons is the insulator's conduction edge less the channel's. By our own rule, the glass's valence edge passes over one filled level for every 20 anions, which in oxides usually puts it 0.2 to 0.7 eV under the highest, and with nitrogen can put it further. Its conduction edge passes over up to as many empty levels that are spread over fewer than ten atoms.", "run_times": ["r²SCAN and HSE06 on the channel's crystal (8 atoms): 8 s on 16 vCPUs (Intel Xeon).", "melt, quench and vibrations of the glass with PET-MAD, 6 runs (108 atoms): 2,008 to 2,227 s each on 4 vCPUs (AMD EPYC).", "r²SCAN relaxation of the glass in the DFT code, 6 runs (108 atoms): 171 to 905 s each on 16 vCPUs (Intel Xeon).", "levels of the glass in the DFT code, once with HSE06 and twice with dielectric-dependent PBE0, 6 runs (108 atoms): 386 to 726 s each on 16 vCPUs (Intel Xeon).", "melt and quench of the insulator on the channel with PET-MAD, 10 runs (279 atoms): 789 to 1,570 s each on 16 vCPUs (AMD EPYC, Intel Xeon).", "r²SCAN relaxation of the stack in the DFT code, 10 runs (375 atoms): 189 to 492 s each on 16 vCPUs (Intel Xeon)."]}